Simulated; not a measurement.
{"series": "on α-cristobalite SiO₂(101) with 4.9 single silanols per nm²: Hf(C₅H₅)₂L₂ binds at O–H and loses L as HL", "what_changes": "the ligand L", "about": "These values are gathered from the members' own records, and the series may have further members that aren't given here. A pair of members is compared in the methods that have both. The methods disagree on it if two put it in opposite orders, each by more than any stated margin, and it's otherwise too close to tell if one is within that margin. Signs are counted likewise. A percentage is null where the mean size is within the margin. Agreement between methods doesn't show that they're right.", "quantities": [{"quantity": "the barrier from the lowest earlier minimum on the surface to the saddle, in eV", "methods_and_checks": ["Plane-wave PAW DFT on slabs in the DFT code, with no zero-point terms. A learned potential proposed the structures, r²SCAN+rVV10 converged them, and any other method is a single point on those. This sort of step missed our check against measurements. Against 4 measured apparent activation energies, of silanes with silica's OH and of water with Al–CH₃, with zero-point terms added, r²SCAN+rVV10 was off by 0.27 eV on average (31% of their mean size), and too low in 2. On the same structures the error was 0.26 eV (30%) in HSE06-D3(BJ), 0.28 eV (33%) in rev-vdW-DF2, 0.48 eV (56%) in RPBE. Of 5 differences over 0.3 eV between those cases, r²SCAN+rVV10 had the right sign in 3, and was off by 0.45 eV (55%) on average. One reference was measured in supercritical CO₂, and one is our slope through two measured rates. No barrier of a metal precursor, or on a nitride, was checked. As a rough test of energies, one molecule's ligand exchanges in r²SCAN+rVV10 released this share of a whole cycle's measured heat, which includes the film's condensation: 72% for Al₂O₃. RPBE has no dispersion term, so can put a state that dispersion binds, as it does a large adsorbed molecule, far too high. The methods' agreement is therefore also counted without it."], "members": [{"member": "Cl", "r²SCAN+rVV10": 0.53, "HSE06-D3(BJ)": 0.54, "rev-vdW-DF2": 0.54, "RPBE": 1.14, "ωB97M-V": 0.52}, {"member": "Me", "r²SCAN+rVV10": 0.47, "HSE06-D3(BJ)": 0.51, "rev-vdW-DF2": 0.45, "RPBE": 0.76, "ωB97M-V": 0.58}], "agreement": {"margin": 0.03, "all methods but RPBE": {"on_each_member's_sign": {"agree": 2, "disagree": 0}, "on_each_pair's_order": {"agree": 0, "disagree": 1}}, "all methods": {"on_each_member's_sign": {"agree": 2, "disagree": 0}, "on_each_pair's_order": {"agree": 0, "disagree": 1}}, "HSE06-D3(BJ) against r²SCAN+rVV10": {"on_each_member's_sign": {"agree": 2, "disagree": 0}, "on_each_pair's_order": {"agree": 0, "disagree": 0, "too_close_to_tell": 1}, "mean_difference": 0.025, "mean_absolute_difference_as_percent_of_the_mean_size": 5.0, "mean_absolute_difference_in_changes_between_members_as_percent_of_their_mean_size": 50.0}, "rev-vdW-DF2 against r²SCAN+rVV10": {"on_each_member's_sign": {"agree": 2, "disagree": 0}, "on_each_pair's_order": {"agree": 1, "disagree": 0}, "mean_difference": -0.005, "mean_absolute_difference_as_percent_of_the_mean_size": 3.0, "mean_absolute_difference_in_changes_between_members_as_percent_of_their_mean_size": 50.0}, "ωB97M-V against r²SCAN+rVV10": {"on_each_member's_sign": {"agree": 2, "disagree": 0}, "on_each_pair's_order": {"agree": 0, "disagree": 1}, "mean_difference": 0.05, "mean_absolute_difference_as_percent_of_the_mean_size": 12.0, "mean_absolute_difference_in_changes_between_members_as_percent_of_their_mean_size": 200.0}, "RPBE against r²SCAN+rVV10": {"on_each_member's_sign": {"agree": 2, "disagree": 0}, "on_each_pair's_order": {"agree": 1, "disagree": 0}, "mean_difference": 0.45, "mean_absolute_difference_as_percent_of_the_mean_size": 90.0, "mean_absolute_difference_in_changes_between_members_as_percent_of_their_mean_size": 533.3}}}, {"quantity": "the largest rise on the whole way from the reactants to the products, any desorption included, in eV", "methods_and_checks": ["Plane-wave PAW DFT on slabs in the DFT code, with no zero-point terms. A learned potential proposed the structures, r²SCAN+rVV10 converged them, and any other method is a single point on those. This sort of step missed our check against measurements. Against 4 measured apparent activation energies, of silanes with silica's OH and of water with Al–CH₃, with zero-point terms added, r²SCAN+rVV10 was off by 0.27 eV on average (31% of their mean size), and too low in 2. On the same structures the error was 0.26 eV (30%) in HSE06-D3(BJ), 0.28 eV (33%) in rev-vdW-DF2, 0.48 eV (56%) in RPBE. Of 5 differences over 0.3 eV between those cases, r²SCAN+rVV10 had the right sign in 3, and was off by 0.45 eV (55%) on average. One reference was measured in supercritical CO₂, and one is our slope through two measured rates. No barrier of a metal precursor, or on a nitride, was checked. As a rough test of energies, one molecule's ligand exchanges in r²SCAN+rVV10 released this share of a whole cycle's measured heat, which includes the film's condensation: 72% for Al₂O₃. RPBE has no dispersion term, so can put a state that dispersion binds, as it does a large adsorbed molecule, far too high. The methods' agreement is therefore also counted without it."], "members": [{"member": "Cl", "r²SCAN+rVV10": 0.64, "HSE06-D3(BJ)": 0.63, "rev-vdW-DF2": 0.63, "RPBE": 1.24, "ωB97M-V": 0.59}, {"member": "Me", "r²SCAN+rVV10": 0.47, "HSE06-D3(BJ)": 0.51, "rev-vdW-DF2": 0.45, "RPBE": 0.95, "ωB97M-V": 0.58}], "agreement": {"margin": 0.03, "all methods but RPBE": {"on_each_member's_sign": {"agree": 2, "disagree": 0}, "on_each_pair's_order": {"agree": 0, "disagree": 0, "too_close_to_tell": 1}}, "all methods": {"on_each_member's_sign": {"agree": 2, "disagree": 0}, "on_each_pair's_order": {"agree": 0, "disagree": 0, "too_close_to_tell": 1}}, "HSE06-D3(BJ) against r²SCAN+rVV10": {"on_each_member's_sign": {"agree": 2, "disagree": 0}, "on_each_pair's_order": {"agree": 1, "disagree": 0}, "mean_difference": 0.015, "mean_absolute_difference_as_percent_of_the_mean_size": 4.5, "mean_absolute_difference_in_changes_between_members_as_percent_of_their_mean_size": 29.4}, "rev-vdW-DF2 against r²SCAN+rVV10": {"on_each_member's_sign": {"agree": 2, "disagree": 0}, "on_each_pair's_order": {"agree": 1, "disagree": 0}, "mean_difference": -0.015, "mean_absolute_difference_as_percent_of_the_mean_size": 2.7, "mean_absolute_difference_in_changes_between_members_as_percent_of_their_mean_size": 5.9}, "ωB97M-V against r²SCAN+rVV10": {"on_each_member's_sign": {"agree": 2, "disagree": 0}, "on_each_pair's_order": {"agree": 0, "disagree": 0, "too_close_to_tell": 1}, "mean_difference": 0.03, "mean_absolute_difference_as_percent_of_the_mean_size": 14.4, "mean_absolute_difference_in_changes_between_members_as_percent_of_their_mean_size": 94.1}, "RPBE against r²SCAN+rVV10": {"on_each_member's_sign": {"agree": 2, "disagree": 0}, "on_each_pair's_order": {"agree": 1, "disagree": 0}, "mean_difference": 0.54, "mean_absolute_difference_as_percent_of_the_mean_size": 97.3, "mean_absolute_difference_in_changes_between_members_as_percent_of_their_mean_size": 70.6}}}, {"quantity": "the saddle's energy from the gas, in eV", "methods_and_checks": ["Plane-wave PAW DFT on slabs in the DFT code, with no zero-point terms. A learned potential proposed the structures, r²SCAN+rVV10 converged them, and any other method is a single point on those. This sort of step missed our check against measurements. Against 4 measured apparent activation energies, of silanes with silica's OH and of water with Al–CH₃, with zero-point terms added, r²SCAN+rVV10 was off by 0.27 eV on average (31% of their mean size), and too low in 2. On the same structures the error was 0.26 eV (30%) in HSE06-D3(BJ), 0.28 eV (33%) in rev-vdW-DF2, 0.48 eV (56%) in RPBE. Of 5 differences over 0.3 eV between those cases, r²SCAN+rVV10 had the right sign in 3, and was off by 0.45 eV (55%) on average. One reference was measured in supercritical CO₂, and one is our slope through two measured rates. No barrier of a metal precursor, or on a nitride, was checked. As a rough test of energies, one molecule's ligand exchanges in r²SCAN+rVV10 released this share of a whole cycle's measured heat, which includes the film's condensation: 72% for Al₂O₃. RPBE has no dispersion term, so can put a state that dispersion binds, as it does a large adsorbed molecule, far too high. The methods' agreement is therefore also counted without it."], "members": [{"member": "Cl", "r²SCAN+rVV10": -0.36, "HSE06-D3(BJ)": -0.48, "rev-vdW-DF2": -0.25, "RPBE": 1.24, "ωB97M-V": -0.42}, {"member": "Me", "r²SCAN+rVV10": -0.4, "HSE06-D3(BJ)": -0.43, "rev-vdW-DF2": -0.28, "RPBE": 0.95, "ωB97M-V": -0.34}], "agreement": {"margin": 0.03, "all methods but RPBE": {"on_each_member's_sign": {"agree": 2, "disagree": 0}, "on_each_pair's_order": {"agree": 0, "disagree": 1}}, "all methods": {"on_each_member's_sign": {"agree": 0, "disagree": 2}, "on_each_pair's_order": {"agree": 0, "disagree": 1}}, "HSE06-D3(BJ) against r²SCAN+rVV10": {"on_each_member's_sign": {"agree": 2, "disagree": 0}, "on_each_pair's_order": {"agree": 0, "disagree": 1}, "mean_difference": -0.075, "mean_absolute_difference_as_percent_of_the_mean_size": 19.7, "mean_absolute_difference_in_changes_between_members_as_percent_of_their_mean_size": 225.0}, "rev-vdW-DF2 against r²SCAN+rVV10": {"on_each_member's_sign": {"agree": 2, "disagree": 0}, "on_each_pair's_order": {"agree": 0, "disagree": 0, "too_close_to_tell": 1}, "mean_difference": 0.115, "mean_absolute_difference_as_percent_of_the_mean_size": 30.3, "mean_absolute_difference_in_changes_between_members_as_percent_of_their_mean_size": 25.0}, "ωB97M-V against r²SCAN+rVV10": {"on_each_member's_sign": {"agree": 2, "disagree": 0}, "on_each_pair's_order": {"agree": 0, "disagree": 1}, "mean_difference": 0.0, "mean_absolute_difference_as_percent_of_the_mean_size": 15.8, "mean_absolute_difference_in_changes_between_members_as_percent_of_their_mean_size": 300.0}, "RPBE against r²SCAN+rVV10": {"on_each_member's_sign": {"agree": 0, "disagree": 2}, "on_each_pair's_order": {"agree": 1, "disagree": 0}, "mean_difference": 1.48, "mean_absolute_difference_as_percent_of_the_mean_size": 388.2, "mean_absolute_difference_in_changes_between_members_as_percent_of_their_mean_size": 625.0}}}, {"quantity": "the adsorption energy, in eV", "methods_and_checks": ["Plane-wave PAW DFT on slabs in the DFT code, with no zero-point terms. A learned potential proposed the structures, r²SCAN+rVV10 converged them, and any other method is a single point on those. This sort of step missed our check against measurements. Against 4 measured apparent activation energies, of silanes with silica's OH and of water with Al–CH₃, with zero-point terms added, r²SCAN+rVV10 was off by 0.27 eV on average (31% of their mean size), and too low in 2. On the same structures the error was 0.26 eV (30%) in HSE06-D3(BJ), 0.28 eV (33%) in rev-vdW-DF2, 0.48 eV (56%) in RPBE. Of 5 differences over 0.3 eV between those cases, r²SCAN+rVV10 had the right sign in 3, and was off by 0.45 eV (55%) on average. One reference was measured in supercritical CO₂, and one is our slope through two measured rates. No barrier of a metal precursor, or on a nitride, was checked. As a rough test of energies, one molecule's ligand exchanges in r²SCAN+rVV10 released this share of a whole cycle's measured heat, which includes the film's condensation: 72% for Al₂O₃. RPBE has no dispersion term, so can put a state that dispersion binds, as it does a large adsorbed molecule, far too high. The methods' agreement is therefore also counted without it."], "members": [{"member": "Cl", "r²SCAN+rVV10": -0.89, "HSE06-D3(BJ)": -1.02, "rev-vdW-DF2": -0.79, "RPBE": 0.11, "ωB97M-V": -0.94}, {"member": "Me", "r²SCAN+rVV10": -0.86, "HSE06-D3(BJ)": -0.94, "rev-vdW-DF2": -0.73, "RPBE": 0.28, "ωB97M-V": -0.92}], "agreement": {"margin": 0.03, "all methods but RPBE": {"on_each_member's_sign": {"agree": 2, "disagree": 0}, "on_each_pair's_order": {"agree": 0, "disagree": 0, "too_close_to_tell": 1}}, "all methods": {"on_each_member's_sign": {"agree": 0, "disagree": 2}, "on_each_pair's_order": {"agree": 0, "disagree": 0, "too_close_to_tell": 1}}, "HSE06-D3(BJ) against r²SCAN+rVV10": {"on_each_member's_sign": {"agree": 2, "disagree": 0}, "on_each_pair's_order": {"agree": 0, "disagree": 0, "too_close_to_tell": 1}, "mean_difference": -0.105, "mean_absolute_difference_as_percent_of_the_mean_size": 12.0, "mean_absolute_difference_in_changes_between_members_as_percent_of_their_mean_size": 166.7}, "rev-vdW-DF2 against r²SCAN+rVV10": {"on_each_member's_sign": {"agree": 2, "disagree": 0}, "on_each_pair's_order": {"agree": 0, "disagree": 0, "too_close_to_tell": 1}, "mean_difference": 0.115, "mean_absolute_difference_as_percent_of_the_mean_size": 13.1, "mean_absolute_difference_in_changes_between_members_as_percent_of_their_mean_size": 100.0}, "ωB97M-V against r²SCAN+rVV10": {"on_each_member's_sign": {"agree": 2, "disagree": 0}, "on_each_pair's_order": {"agree": 0, "disagree": 0, "too_close_to_tell": 1}, "mean_difference": -0.055, "mean_absolute_difference_as_percent_of_the_mean_size": 6.3, "mean_absolute_difference_in_changes_between_members_as_percent_of_their_mean_size": 33.3}, "RPBE against r²SCAN+rVV10": {"on_each_member's_sign": {"agree": 0, "disagree": 2}, "on_each_pair's_order": {"agree": 0, "disagree": 0, "too_close_to_tell": 1}, "mean_difference": 1.07, "mean_absolute_difference_as_percent_of_the_mean_size": 122.3, "mean_absolute_difference_in_changes_between_members_as_percent_of_their_mean_size": 466.7}}}, {"quantity": "the reaction energy, in eV", "methods_and_checks": ["Plane-wave PAW DFT on slabs in the DFT code, with no zero-point terms. A learned potential proposed the structures, r²SCAN+rVV10 converged them, and any other method is a single point on those. This sort of step missed our check against measurements. Against 4 measured apparent activation energies, of silanes with silica's OH and of water with Al–CH₃, with zero-point terms added, r²SCAN+rVV10 was off by 0.27 eV on average (31% of their mean size), and too low in 2. On the same structures the error was 0.26 eV (30%) in HSE06-D3(BJ), 0.28 eV (33%) in rev-vdW-DF2, 0.48 eV (56%) in RPBE. Of 5 differences over 0.3 eV between those cases, r²SCAN+rVV10 had the right sign in 3, and was off by 0.45 eV (55%) on average. One reference was measured in supercritical CO₂, and one is our slope through two measured rates. No barrier of a metal precursor, or on a nitride, was checked. As a rough test of energies, one molecule's ligand exchanges in r²SCAN+rVV10 released this share of a whole cycle's measured heat, which includes the film's condensation: 72% for Al₂O₃. RPBE has no dispersion term, so can put a state that dispersion binds, as it does a large adsorbed molecule, far too high. The methods' agreement is therefore also counted without it."], "members": [{"member": "Cl", "r²SCAN+rVV10": -0.51, "HSE06-D3(BJ)": -0.63, "rev-vdW-DF2": -0.42, "RPBE": 0.41, "ωB97M-V": -0.58}, {"member": "Me", "r²SCAN+rVV10": -2.56, "HSE06-D3(BJ)": -2.61, "rev-vdW-DF2": -2.42, "RPBE": -1.71, "ωB97M-V": -2.58}], "agreement": {"margin": 0.03, "all methods but RPBE": {"on_each_member's_sign": {"agree": 2, "disagree": 0}, "on_each_pair's_order": {"agree": 1, "disagree": 0}}, "all methods": {"on_each_member's_sign": {"agree": 1, "disagree": 1}, "on_each_pair's_order": {"agree": 1, "disagree": 0}}, "HSE06-D3(BJ) against r²SCAN+rVV10": {"on_each_member's_sign": {"agree": 2, "disagree": 0}, "on_each_pair's_order": {"agree": 1, "disagree": 0}, "mean_difference": -0.085, "mean_absolute_difference_as_percent_of_the_mean_size": 5.5, "mean_absolute_difference_in_changes_between_members_as_percent_of_their_mean_size": 3.4}, "rev-vdW-DF2 against r²SCAN+rVV10": {"on_each_member's_sign": {"agree": 2, "disagree": 0}, "on_each_pair's_order": {"agree": 1, "disagree": 0}, "mean_difference": 0.115, "mean_absolute_difference_as_percent_of_the_mean_size": 7.5, "mean_absolute_difference_in_changes_between_members_as_percent_of_their_mean_size": 2.4}, "ωB97M-V against r²SCAN+rVV10": {"on_each_member's_sign": {"agree": 2, "disagree": 0}, "on_each_pair's_order": {"agree": 1, "disagree": 0}, "mean_difference": -0.045, "mean_absolute_difference_as_percent_of_the_mean_size": 2.9, "mean_absolute_difference_in_changes_between_members_as_percent_of_their_mean_size": 2.4}, "RPBE against r²SCAN+rVV10": {"on_each_member's_sign": {"agree": 1, "disagree": 1}, "on_each_pair's_order": {"agree": 1, "disagree": 0}, "mean_difference": 0.885, "mean_absolute_difference_as_percent_of_the_mean_size": 57.7, "mean_absolute_difference_in_changes_between_members_as_percent_of_their_mean_size": 3.4}}}]}